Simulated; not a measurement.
{"series": "Ions by the loss of acac from Co(acac)ₙ, in the gas", "what_changes": "the number of acac ligands, n", "about": "These values are gathered from the members' own records, and the series may have further members that aren't given here. A pair of members is compared in the methods that have both. The methods disagree on it if two put it in opposite orders, each by more than any stated margin, and it's otherwise too close to tell if one is within that margin. Signs are counted likewise. A percentage is null where the mean size is within the margin. Agreement between methods doesn't show that they're right.", "quantities": [{"quantity": "the threshold at 0 K of dissociative attachment, with the electron on what is lost, in eV", "methods_and_checks": ["A threshold is the least energy that an electron has to bring for the parts at rest, with no barrier or resonance calculated, and a negative one means that the step gives out energy. Single points in PySCF, in a triple-zeta basis with diffuse functions (quadruple zeta for CCSD(T)), on ωB97X-D3(BJ) structures, with a shared spin–orbit shift and, unless the value is vertical, zero-point energy. A member may never have been made. Each ion has the lowest form that any start reached. Other isomers weren't searched for, and may lie lower. Thresholds of attachment aren't checked against measurements."], "members": [{"member": "e⁻ + Co(acac) → Co + acac⁻", "note": "In the reference determinant of B2GP-PLYP-D3(BJ), Co(acac) is a mixture of spins (⟨S²⟩ is 2.86, against 2.00 for a pure triplet), which makes B2GP-PLYP-D3(BJ) less sure. In B2GP-PLYP-D3(BJ), Co(acac) slid away from the electronic state that it started in.", "ωB97M-V": 1.18, "PBE0-D3(BJ)": 0.98, "r²SCAN-D4": 1.15, "B2GP-PLYP-D3(BJ)": 0.46, "CCSD(T)": 1.34}, {"member": "e⁻ + Co(acac)2 → Co(acac) + acac⁻", "note": "In the reference determinant of B2GP-PLYP-D3(BJ), Co(acac) is a mixture of spins (⟨S²⟩ is 2.86, against 2.00 for a pure triplet), which makes B2GP-PLYP-D3(BJ) less sure. In B2GP-PLYP-D3(BJ), Co(acac) slid away from the electronic state that it started in.", "ωB97M-V": 1.84, "PBE0-D3(BJ)": 1.92, "r²SCAN-D4": 1.81, "B2GP-PLYP-D3(BJ)": 2.33}, {"member": "e⁻ + Co(acac)3 → Co(acac)2 + acac⁻", "ωB97M-V": -0.9, "PBE0-D3(BJ)": -1.11, "r²SCAN-D4": -0.13, "B2GP-PLYP-D3(BJ)": -1.19}], "agreement": {"margin": 0.05, "all methods": {"on_each_member's_sign": {"agree": 3, "disagree": 0}, "on_each_pair's_order": {"agree": 3, "disagree": 0}}, "PBE0-D3(BJ) against ωB97M-V": {"on_each_member's_sign": {"agree": 3, "disagree": 0}, "on_each_pair's_order": {"agree": 3, "disagree": 0}, "mean_difference": -0.11, "mean_absolute_difference_as_percent_of_the_mean_size": 12.5, "mean_absolute_difference_in_changes_between_members_as_percent_of_their_mean_size": 10.6}, "r²SCAN-D4 against ωB97M-V": {"on_each_member's_sign": {"agree": 3, "disagree": 0}, "on_each_pair's_order": {"agree": 3, "disagree": 0}, "mean_difference": 0.237, "mean_absolute_difference_as_percent_of_the_mean_size": 21.2, "mean_absolute_difference_in_changes_between_members_as_percent_of_their_mean_size": 29.2}, "B2GP-PLYP-D3(BJ) against ωB97M-V": {"on_each_member's_sign": {"agree": 3, "disagree": 0}, "on_each_pair's_order": {"agree": 3, "disagree": 0}, "mean_difference": -0.173, "mean_absolute_difference_as_percent_of_the_mean_size": 38.3, "mean_absolute_difference_in_changes_between_members_as_percent_of_their_mean_size": 44.2}}}, {"quantity": "the threshold at 0 K of dissociative ionisation, in eV", "methods_and_checks": ["A threshold is the least energy that an electron has to bring for the parts at rest, with no barrier or resonance calculated, and a negative one means that the step gives out energy. Single points in PySCF, in a triple-zeta basis with diffuse functions (quadruple zeta for CCSD(T)), on ωB97X-D3(BJ) structures, with a shared spin–orbit shift and, unless the value is vertical, zero-point energy. A member may never have been made. Each ion has the lowest form that any start reached. Other isomers weren't searched for, and may lie lower. The check that follows covers only the members that are marked as within it. On 16 measured thresholds of dissociative ionisation (of halomethanes, three hydrides and three carbonyls), ωB97M-V is off by a mean of 0.25 eV (2.1%), which passes the limit of 3% that was set beforehand, as do its trends."], "members": [{"member": "e⁻ + Co(acac) → Co⁺ + acac + 2 e⁻", "note": "In the reference determinant of B2GP-PLYP-D3(BJ), Co(acac) is a mixture of spins (⟨S²⟩ is 2.86, against 2.00 for a pure triplet), which makes B2GP-PLYP-D3(BJ) less sure. In B2GP-PLYP-D3(BJ), Co(acac) slid away from the electronic state that it started in.", "ωB97M-V": 11.15, "PBE0-D3(BJ)": 11.29, "r²SCAN-D4": 11.84, "B2GP-PLYP-D3(BJ)": 10.69, "CCSD(T)": 11.49}, {"member": "e⁻ + Co(acac)2 → Co(acac)⁺ + acac + 2 e⁻", "ωB97M-V": 11.13, "PBE0-D3(BJ)": 11.05, "r²SCAN-D4": 11.13, "B2GP-PLYP-D3(BJ)": 11.29}, {"member": "e⁻ + Co(acac)3 → Co(acac)2⁺ + acac + 2 e⁻", "ωB97M-V": 9.57, "PBE0-D3(BJ)": 8.97, "r²SCAN-D4": 9.45, "B2GP-PLYP-D3(BJ)": 9.46}], "agreement": {"margin": 0.05, "all methods": {"on_each_member's_sign": {"agree": 3, "disagree": 0}, "on_each_pair's_order": {"agree": 2, "disagree": 1}}, "PBE0-D3(BJ) against ωB97M-V": {"on_each_member's_sign": {"agree": 3, "disagree": 0}, "on_each_pair's_order": {"agree": 2, "disagree": 0, "too_close_to_tell": 1}, "mean_difference": -0.18, "mean_absolute_difference_as_percent_of_the_mean_size": 2.6, "mean_absolute_difference_in_changes_between_members_as_percent_of_their_mean_size": 46.8}, "r²SCAN-D4 against ωB97M-V": {"on_each_member's_sign": {"agree": 3, "disagree": 0}, "on_each_pair's_order": {"agree": 2, "disagree": 0, "too_close_to_tell": 1}, "mean_difference": 0.19, "mean_absolute_difference_as_percent_of_the_mean_size": 2.5, "mean_absolute_difference_in_changes_between_members_as_percent_of_their_mean_size": 51.3}, "B2GP-PLYP-D3(BJ) against ωB97M-V": {"on_each_member's_sign": {"agree": 3, "disagree": 0}, "on_each_pair's_order": {"agree": 2, "disagree": 0, "too_close_to_tell": 1}, "mean_difference": -0.137, "mean_absolute_difference_as_percent_of_the_mean_size": 2.3, "mean_absolute_difference_in_changes_between_members_as_percent_of_their_mean_size": 39.2}}}, {"quantity": "the threshold at 0 K of dissociative attachment, with the electron on what remains, in eV", "methods_and_checks": ["A threshold is the least energy that an electron has to bring for the parts at rest, with no barrier or resonance calculated, and a negative one means that the step gives out energy. Single points in PySCF, in a triple-zeta basis with diffuse functions (quadruple zeta for CCSD(T)), on ωB97X-D3(BJ) structures, with a shared spin–orbit shift and, unless the value is vertical, zero-point energy. A member may never have been made. Each ion has the lowest form that any start reached. Other isomers weren't searched for, and may lie lower. Thresholds of attachment aren't checked against measurements."], "members": [{"member": "e⁻ + Co(acac) → Co⁻ + acac", "note": "In the reference determinant of B2GP-PLYP-D3(BJ), Co(acac) is a mixture of spins (⟨S²⟩ is 2.86, against 2.00 for a pure triplet), which makes B2GP-PLYP-D3(BJ) less sure. In B2GP-PLYP-D3(BJ), Co(acac) slid away from the electronic state that it started in.", "ωB97M-V": 2.9, "PBE0-D3(BJ)": 2.8, "r²SCAN-D4": 2.95, "B2GP-PLYP-D3(BJ)": 2.4, "CCSD(T)": 3.03}, {"member": "e⁻ + Co(acac)2 → Co(acac)⁻ + acac", "ωB97M-V": 4.2, "PBE0-D3(BJ)": 4.14, "r²SCAN-D4": 3.92, "B2GP-PLYP-D3(BJ)": 4.54}, {"member": "e⁻ + Co(acac)3 → Co(acac)2⁻ + acac", "note": "The methods disagree on the spin of Co(acac)2⁻: the quintet is lower in B2GP-PLYP-D3(BJ), by up to 0.75 eV. The relaxed Co(acac)2⁻ is taken as the triplet in every method. The methods disagree on the spin of Co(acac)2⁻: the singlet is lower in B2GP-PLYP-D3(BJ), by up to 1.13 eV. The relaxed Co(acac)2⁻ is taken as the triplet in every method. Its own record has more doubts.", "ωB97M-V": 1.75, "PBE0-D3(BJ)": 1.46, "r²SCAN-D4": 2.13}]}]}